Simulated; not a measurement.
{"material": "amorphous Ge₃₀S₄₀Se₃₀", "family": "infrared chalcogenide glasses", "design": {"base": "Se", "second": "Ge", "second_percent": 30, "third": "S", "third_percent": 40, "fourth": null, "fourth_percent": 0}, "nominal_atomic_percent": {"Ge": 30.0, "S": 40.0, "Se": 30.0}, "method": "One cell of this glass, which learned potentials quenched from the melt and DFT then relaxed. One cell's values scatter about the glass's. The melts were cooled under a load, which was chosen to bring six trial glasses near their measured densities. So fast a quench leaves more disorder than a real glass has, and the composition may really crystallise or unmix. VASP then calculated the cells in r²SCAN+rVV10 at one k-point, without spin. A cell counts as relaxed if no force is over 0.15 eV/Å. A learned potential proposes how the ions follow a strain or a field, and directions in which it slides are pinned. That can leave one cell's modulus a fifth too high. The moduli are Voigt's averages, an upper bound. Neighbours are counted within 0.4 Å of the sum of their covalent radii but not across four-membered rings, and their means are over the atoms. The mean bond length averages each kind of bond's median. The formation energy is from the elements' crystals and molecules, whose runs had their own cutoff and k-meshes, with no correction. The electrons' responses are plain r²SCAN's. The spectrum is of independent electrons on a finer mesh, with the empty bands raised by HSE06's shift. Tauc's line is fitted where α is 100,000 to 400,000 per cm. The index is at 1550 nm, from that spectrum alone. The index leaves out the defects' absorption, below the Tauc gap or under 0.25 eV in r²SCAN. A nearly gapless cell's index can be a fifth from the others'.", "check_against_measurements": {"summary": "Against measurements on chalcogenide films and glasses, this method's mean error, and its root-mean-square error in a change, were: density 3% low and 4% (32 cases, and 1 with no value); Young's modulus 14% low and 20% (32 cases); index 7% high and 11% (18 cases); dielectric constant κ 4% high and 24% (8 cases, and 2 with no value); Tauc gap 22% low and 29% (27 cases). Over amorphous materials of all sorts, they were 1% high and 2% for 50 bond lengths, and 1% high and 13% for 53 coordination numbers. Between like materials the Tauc gap did no better than predicting no change. There were too few cases to judge dielectric constant κ. No formation energy or thermal conductivity was compared.", "properties": {"density": {"bar": "met", "least_change_taken_as_resolved": "10%"}, "Young's modulus": {"bar": "missed, with an error in a change of 20%, against a bar of 13% and 44% for predicting no change", "least_change_taken_as_resolved": "22%"}, "refractive index": {"bar": "missed, with an error in a change of 11%, against a bar of 3.5% and 22% for predicting no change", "least_change_taken_as_resolved": "13%"}, "mean bond length": {"bar": "missed, with an error in a change of 2.7% among films, against a bar of 2% and 22% for predicting no change", "least_change_taken_as_resolved": "4%"}, "mean coordination number": {"bar": "missed, with an error in a change of 13% (15% among films), against a bar of 10% and 69% for predicting no change", "least_change_taken_as_resolved": "17%"}}, "failed": {"Tauc gap, between like materials": "an error in a change of 29%, against a bar of 9% and 24% for predicting no change"}}, "atoms_in_the_cell": {"Ge": 30, "S": 40, "Se": 30}, "density_g_per_cm3": 3.157, "youngs_modulus_gpa": 10.661, "mean_coordination": 2.6, "mean_bond_length_angstrom": 2.286, "formation_energy_ev_per_atom": -0.233, "bulk_modulus_gpa": 9.885, "shear_modulus_gpa": 4.038, "failures": [], "structure_from_the_learned_potential": {"cubic_cell_side_angstrom": 14.465, "positions_angstrom": {"Ge": [[2.194, 11.249, 3.903], [2.999, 4.622, 0.152], [6.145, 7.371, 8.69], [8.751, 13.568, 1.541], [9.014, 2.057, 6.685], [11.173, 8.437, 8.738], [12.028, 13.77, 10.452], [13.602, 9.699, 3.906], [5.229, 6.808, 1.317], [13.113, 7.636, 1.363], [8.151, 14.0, 4.362], [6.084, 3.549, 14.047], [2.137, 2.008, 2.634], [11.715, 5.625, 13.685], [10.31, 6.321, 10.552], [13.902, 12.894, 13.073], [4.765, 11.785, 11.975], [6.34, 4.195, 7.179], [11.85, 9.711, 6.179], [9.58, 0.534, 13.015], [1.252, 1.389, 6.12], [5.412, 12.039, 5.287], [0.956, 2.748, 8.577], [12.474, 1.175, 7.394], [0.98, 13.667, 1.078], [14.211, 4.369, 1.378], [6.274, 14.367, 13.745], [5.67, 10.975, 8.746], [5.205, 9.356, 2.947], [3.243, 5.304, 8.547]], "S": [[0.964, 4.065, 13.995], [10.959, 8.436, 10.943], [1.288, 12.086, 14.012], [1.734, 6.826, 7.927], [7.656, 0.072, 11.999], [4.205, 3.766, 12.929], [12.163, 3.973, 0.661], [10.797, 6.252, 8.391], [7.613, 8.166, 10.144], [3.545, 10.146, 12.955], [6.404, 10.166, 4.614], [8.81, 14.305, 6.449], [2.072, 0.877, 8.127], [4.812, 6.059, 9.917], [1.169, 9.454, 4.762], [4.05, 12.002, 9.882], [6.797, 12.803, 0.755], [11.408, 13.873, 8.304], [6.636, 5.071, 1.144], [13.708, 9.751, 1.699], [7.483, 3.194, 5.514], [7.23, 6.233, 7.118], [3.247, 11.926, 5.754], [4.314, 13.774, 12.885], [0.748, 3.545, 6.488], [11.236, 1.062, 11.628], [3.687, 8.834, 11.415], [12.489, 11.385, 4.888], [2.701, 0.6, 1.01], [5.013, 9.064, 7.786], [10.268, 13.423, 14.409], [3.426, 6.803, 0.016], [13.842, 0.215, 5.888], [6.315, 12.476, 7.25], [9.929, 6.732, 14.427], [2.003, 9.299, 10.266], [5.984, 1.618, 0.678], [5.914, 13.853, 4.129], [0.069, 6.274, 2.482], [12.33, 8.044, 4.714]], "Se": [[7.922, 3.531, 12.536], [10.982, 11.752, 11.147], [13.385, 7.285, 13.534], [2.984, 1.016, 4.603], [8.017, 6.253, 11.209], [6.482, 8.795, 1.021], [13.233, 9.341, 8.053], [2.129, 3.955, 10.175], [13.207, 2.415, 9.287], [13.462, 0.136, 0.225], [9.751, 9.653, 7.231], [0.5, 12.809, 3.256], [7.671, 11.392, 9.964], [3.497, 3.918, 2.37], [14.316, 2.538, 2.9], [14.346, 13.666, 10.879], [11.19, 2.646, 6.01], [3.589, 10.855, 2.06], [9.374, 2.641, 14.128], [1.045, 7.37, 9.968], [4.039, 4.22, 6.596], [11.513, 4.597, 11.595], [6.524, 2.779, 9.074], [4.523, 7.174, 3.559], [10.79, 7.263, 1.951], [12.45, 11.024, 12.861], [9.217, 12.128, 3.338], [8.706, 1.161, 2.754], [6.959, 10.888, 12.128], [8.851, 2.589, 8.99]]}}, "structure_relaxed_by_dft": {"cubic_cell_side_angstrom": 14.529, "positions_angstrom": {"Ge": [[2.185, 11.339, 3.893], [3.027, 4.612, 0.162], [6.177, 7.397, 8.731], [8.791, 13.631, 1.58], [9.039, 2.054, 6.762], [11.223, 8.496, 8.77], [12.1, 13.856, 10.492], [13.655, 9.763, 3.869], [5.247, 6.833, 1.319], [13.179, 7.665, 1.326], [8.157, 14.082, 4.416], [6.124, 3.545, 14.123], [2.127, 2.023, 2.642], [11.767, 5.626, 13.727], [10.353, 6.352, 10.586], [13.967, 12.996, 13.115], [4.788, 11.814, 12.039], [6.376, 4.201, 7.264], [11.897, 9.769, 6.173], [9.637, 0.495, 13.093], [1.235, 1.414, 6.147], [5.404, 12.122, 5.301], [0.964, 2.76, 8.631], [12.515, 1.189, 7.428], [0.988, 13.749, 1.06], [14.27, 4.399, 1.378], [6.316, 14.421, 13.812], [5.7, 11.023, 8.785], [5.208, 9.418, 2.946], [3.251, 5.308, 8.604]], "S": [[0.983, 4.064, 14.073], [11.0, 8.47, 10.985], [1.294, 12.168, 14.045], [1.682, 6.789, 7.993], [7.708, 0.066, 12.06], [4.239, 3.761, 12.993], [12.238, 3.951, 0.607], [10.834, 6.308, 8.417], [7.624, 8.184, 10.216], [3.589, 10.134, 13.001], [6.391, 10.236, 4.63], [8.802, 14.365, 6.519], [2.039, 0.857, 8.157], [4.834, 6.085, 9.954], [1.161, 9.542, 4.75], [4.061, 12.015, 9.942], [6.841, 12.867, 0.782], [11.461, 13.941, 8.347], [6.625, 5.058, 1.203], [13.77, 9.796, 1.651], [7.509, 3.188, 5.587], [7.274, 6.24, 7.175], [3.234, 12.009, 5.756], [4.348, 13.818, 12.968], [0.763, 3.579, 6.542], [11.307, 1.051, 11.721], [3.755, 8.859, 11.44], [12.543, 11.447, 4.86], [2.713, 0.623, 1.008], [5.058, 9.104, 7.815], [10.327, 13.462, 14.519], [3.443, 6.8, 0.012], [13.872, 0.261, 5.878], [6.302, 12.548, 7.278], [10.007, 6.764, 14.479], [2.066, 9.309, 10.277], [6.012, 1.608, 0.689], [5.92, 13.947, 4.146], [0.052, 6.311, 2.486], [12.412, 8.099, 4.706]], "Se": [[7.996, 3.535, 12.645], [11.031, 11.853, 11.191], [13.479, 7.266, 13.57], [2.955, 1.024, 4.616], [8.066, 6.264, 11.255], [6.468, 8.844, 1.002], [13.281, 9.394, 8.059], [2.176, 3.927, 10.242], [13.252, 2.454, 9.312], [13.546, 0.186, 0.204], [9.795, 9.708, 7.252], [0.482, 12.886, 3.229], [7.691, 11.455, 10.002], [3.523, 3.908, 2.382], [14.376, 2.573, 2.918], [14.416, 13.757, 10.917], [11.204, 2.628, 6.042], [3.597, 10.931, 2.059], [9.436, 2.604, 14.224], [1.031, 7.407, 10.021], [4.074, 4.198, 6.672], [11.58, 4.63, 11.616], [6.587, 2.801, 9.168], [4.539, 7.23, 3.563], [10.891, 7.223, 1.949], [12.517, 11.129, 12.894], [9.249, 12.21, 3.403], [8.759, 1.164, 2.796], [6.996, 10.952, 12.171], [8.915, 2.628, 9.059]]}}, "run_times": ["melt and quench on a learned NEP in LAMMPS, and an anneal on PET-MAD-S 1.6, 6 runs (100 atoms): 1,277 to 2,229 s each on 4 vCPUs (AMD EPYC).", "r²SCAN+rVV10 relaxation in VASP, 6 runs (100 atoms): 348 to 1,333 s each on 16 vCPUs (AMD EPYC).", "r²SCAN response to a field in VASP, 4 runs (100 atoms): 1,234 to 1,861 s each on 16 vCPUs (AMD EPYC, Intel Xeon).", "r²SCAN+rVV10 force constants in VASP, 4 runs (100 atoms): 435 to 1,024 s each on 16 vCPUs (AMD EPYC).", "r²SCAN+rVV10 elastic constants in VASP, 6 runs (100 atoms): 1,081 to 1,855 s each on 16 vCPUs (AMD EPYC, Intel Xeon).", "HSE06 levels in VASP, 4 runs (100 atoms): 150 to 246 s each on 16 vCPUs (AMD EPYC, Intel Xeon).", "r²SCAN optical spectrum in VASP, 4 runs (100 atoms): 543 to 1,214 s each on 16 vCPUs (AMD EPYC)."]}